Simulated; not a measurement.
{"formula": "Fe2GeO5", "space_group": "P-1", "property": "effective masses", "method": {"name": "r²SCAN+U without spin–orbit coupling or phonons, as the bare bands' conductivity masses, averaged over each edge's carriers at 300 K", "program": "The DFT code and BoltzTraP2 26.3.1"}, "notes": ["A carrier's mass is the harmonic mean over directions.", "The distance to the next band is the least at one k-point, among the states within 0.1 eV of the edge.", "A density-of-states mass is that of one band with both spins which would hold as many carriers.", "The moments are held in their order, which a real crystal may have lost at 300 K. Another order, even of nearly the same energy, can halve or double a heavy mass.", "Values are capped at 50 mₑ. A heavier mass is only rough, and the interpolation's noise can make it far too light.", "These masses can depend strongly on the U, and with the same U two codes differed by a quarter in one of our tests. Real carriers in such a crystal may hop as small polarons, which are left out.", "Coordinates of k are in the reciprocal axes of the conventional cell.", "The remaining notes are on the crystal's structure and ground state.", "In our tests on oxides, the gap in r²SCAN with a U missed measured ones by 0.5 eV on average, and was about as often too wide as too narrow.", "r²SCAN+U can choose the wrong magnetic order, or give one to a crystal that really has none."], "caution": "Some of these results are doubtful; see the notes after them.", "structure": {"cell": {"a": 5.939, "b": 7.556, "c": 8.384, "alpha": 74.11, "beta": 90.43, "gamma": 78.92}, "sites": [["Fe", "2i", 0.0402, 0.3327, 0.2962], ["Fe", "2i", 0.1348, 0.905, 0.3827], ["Fe", "2i", 0.3308, 0.1131, 0.0795], ["Fe", "2i", 0.4503, 0.7049, 0.6984], ["Ge", "2i", 0.2101, 0.7035, 0.0626], ["Ge", "2i", 0.3163, 0.2889, 0.6662], ["O", "2i", 0.0337, 0.2948, 0.0566], ["O", "2i", 0.0706, 0.2827, 0.5522], ["O", "2i", 0.1378, 0.8775, 0.6301], ["O", "2i", 0.1632, 0.8949, 0.1497], ["O", "2i", 0.2614, 0.4982, 0.7281], ["O", "2i", 0.2591, 0.5014, 0.235], ["O", "2i", 0.3168, 0.1251, 0.3139], ["O", "2i", 0.3733, 0.1047, 0.8519], ["O", "2i", 0.4419, 0.7148, 0.9345], ["O", "2i", 0.4465, 0.7281, 0.4558]], "relaxed_in": "r²SCAN+U (U = 2.5 eV on Fe)", "starting_structure": "a calculated one from the Materials Cloud three-dimensional crystals database, as copied in the data set Massive Atomic Diversity"}, "values": {"electron_mass_mₑ": 3.4, "electron_masses_by_direction_mₑ": {"along a": 1.2, "at 10° from [01−1]": "over 50", "at 7° from [011]": "over 50"}, "electron_density_of_states_mass_mₑ": 5.4, "effective_density_of_conduction_states_at_300_K_per_cm3": 3.2e+20, "conduction_bottom_at": "zone-boundary point k = (0, 0.5, 0)", "distance_to_the_next_conduction_band_of_its_spin_eV": 0.01, "distance_to_the_conduction_bottom_of_the_other_spin_eV": 0.19, "hole_mass_mₑ": 2.2, "hole_masses_by_direction_mₑ": {"along a": 0.81, "at 11° from [011]": 12, "at 9° from [01−1]": 22}, "hole_density_of_states_mass_mₑ": 2.9, "effective_density_of_valence_states_at_300_K_per_cm3": 1.2e+20, "valence_top_at": "zone-boundary point k = (0, 0.5, 0)", "distance_to_the_next_valence_band_of_its_spin_eV": 0.0, "distance_to_the_valence_top_of_the_other_spin_eV": 0.16}, "ground_state": {"method": "r²SCAN+U", "program": "dft", "energy_above_hull_meV_per_atom": 28, "magnetic_order": "ferrimagnetic"}, "notes_on_the_results": {"notes": ["Electrons, whose edge lies at the zone-boundary point k = (0, 0.5, 0): 1.16 mₑ along a, 51 at 10° from [01−1] and 240 at 7° from [011], with a harmonic mean of 3.40. Their density-of-states mass, that of one band with both spins which would hold as many carriers as all their valleys do, is 5.41 mₑ. At the edge's own wavevector, the next band of its spin lies 0.07 eV higher. Among the states within 0.1 eV of the edge, that vertical distance falls to about 0.01 eV. The other spin's edge lies about 0.19 eV higher.", "The remaining notes are on the crystal's structure and ground state.", "Its opposed Fe moments are equal, as in an antiferromagnet, and it counts as ferrimagnetic only because no symmetry relates their sites.", "In rougher runs, whose k-points may differ, another magnetic order has nearly the lowest one's energy, and a gap in r²SCAN+U that is about 0.3 eV wider."], "on_the_method": {"known_error": "We have no test on magnets or on bands as narrow as its electrons', whose masses depend strongly on the functional and the U, and whose real carriers often hop as small polarons."}}, "run_times": {"this_property": ["r²SCAN+U single point with band energies, 6 runs (32 atoms, 144 k-points, spin-polarised): from 47 s (bands at 1 k-point) to 3.3 min (bands at 260 k-points) on 16 vCPUs, summing to 13 min.", "BoltzTraP2, band interpolation and Boltzmann transport (32 atoms, 18 bands, 600 irreducible k-points): 17 s on 4 vCPUs (AMD EPYC).", "Together these used 3.4 vCPU-hours."]}}